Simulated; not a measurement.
{"formula": "Au6Zn2Ge", "space_group": "C2/m", "property": "band gap", "method": {"name": "HSE06, without phonons or spin–orbit coupling", "program": "dft", "known_error": "In our tests HSE06 closed several narrow gaps, of up to 0.3 eV, and an optical one of 0.75 eV. A zero can also be false where the real crystal has a lower symmetry."}, "structure": {"cell": {"a": 9.499, "b": 4.024, "c": 8.213, "beta": 101.28}, "sites": [["Au", "4i", 0.0304, 0, 0.3225], ["Au", "4i", 0.3435, 0, 0.0884], ["Au", "4i", 0.3432, 0, 0.4369], ["Zn", "4i", 0.2885, 0, 0.7529], ["Ge", "2a", 0, 0, 0]], "relaxed_in": "r²SCAN", "starting_structure": "a calculated one from the Alexandria database"}, "values": {"band_gap_eV": 0.0, "band_gap_with_spin_orbit_eV": null}, "ground_state": {"method": "r²SCAN", "program": "dft", "energy_above_hull_meV_per_atom": 90, "band_gap_eV": 0.0, "band_gap_with_spin_orbit_eV": 0.0, "magnetic_order": "none"}, "notes_on_the_results": {"notes": ["HSE06 with spin–orbit coupling wasn't run, since so plain a metal would have no gap with it either."]}, "run_times": {"this_property": ["HSE06 single point with band energies (9 atoms, 98 k-points, bands at 9 k-points): 21 s on 16 vCPUs (AMD EPYC)."]}}